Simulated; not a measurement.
{"formula": "VFe4AlSi2", "space_group": "R-3m", "property": "dielectric response", "method": {"name": "r²SCAN perturbation theory, at 0 K", "program": "dft", "known_error": "In our tests against measurements, in r²SCAN, electronic permittivities over 5, in transition metals' compounds, were typically 16% too high (12 crystals), and static ones over 40 were from 6 to 130% too high, the largest worst (8, mostly measured at room temperature)."}, "notes": ["In our tests on crystals that have gaps under 1.5 eV and no Pb or Bi, the electronic permittivity was up to 40% off.", "The indices and the reflectance, at normal incidence, hold well below the gap and above the vibrations, and the polarisability is by Clausius and Mossotti's relation. A single permittivity is a mean over directions, and the single index and the reflectance follow from the mean electronic permittivity. The principal indices are listed lowest first, and the birefringence is their spread.", "Tensors have x along a and y in the plane of a and b, and a Born tensor is that of the atom at its site's listed position, with a row for each direction of the field. An element's sites are numbered in the structure's order.", "The listed frequencies are harmonic, at Γ and transverse, with each degenerate set given once. Stability away from Γ wasn't calculated.", "The remaining notes are on the crystal's structure and ground state.", "In an intermetallic compound, boride, carbide or silicide of a transition metal, the gap in r²SCAN can be too wide as well as too narrow."], "caution": "Some of these results are doubtful; see the notes after them.", "values": {"static_permittivity": 55.1, "electronic_permittivity": 29.3, "ionic_permittivity": 25.8, "refractive_index": 5.42, "principal_refractive_indices": [5.394, 5.394, 5.46], "birefringence": 0.066, "reflectance_below_the_gap": 0.474, "electronic_polarisability_Å3_per_formula_unit": 18.4, "static_permittivity_tensor": [[55.4, 0, 0], [0, 55.4, 0], [0, 0, 54.5]], "electronic_permittivity_tensor": [[29.1, 0, 0], [0, 29.1, 0], [0, 0, 29.8]], "born_charges_e": [{"site": "V", "mean": 7.29, "tensor": [[7.5, 0, 0], [0, 7.5, 0], [0, 0, 6.86]]}, {"site": "Fe1", "mean": -4.36, "tensor": [[-3.77, 0, 0], [0, -3.77, 0], [0, 0, -5.53]]}, {"site": "Fe2", "mean": -5.41, "tensor": [[-5.99, 0, 0], [0, -5.99, 0], [0, 0, -4.25]]}, {"site": "Al", "mean": 3.57, "tensor": [[3.37, 0, 0], [0, 3.37, 0], [0, 0, 3.97]]}, {"site": "Si", "mean": 4.34, "tensor": [[4.32, 0, 0], [0, 4.32, 0], [0, 0, 4.37]]}], "infrared_active_frequencies_cm-1": [212, 287, 294, 324, 359, 360, 382, 397], "permittivity_that_each_adds": [0.39, 2.54, 11.0, 2.58, 2.97, 5.32, 0.16, 0.81], "other_optical_frequencies_cm-1": [248, 325, 336, 341, 370, 385], "highest_polar_longitudinal_frequency_cm-1": 455}, "structure": {"cell": {"a": 3.92, "c": 19.24}, "sites": [["V", "3a", 0, 0, 0], ["Fe", "6c", 0, 0, 0.1236], ["Fe", "6c", 0, 0, 0.3732], ["Al", "3b", 0, 0, 0.5], ["Si", "6c", 0, 0, 0.2486]], "relaxed_in": "r²SCAN", "starting_structure": "a guess, made by putting other elements into another crystal's structure, and relaxing or resizing it with learned potentials"}, "ground_state": {"method": "r²SCAN", "program": "dft", "energy_above_hull_meV_per_atom": 0, "magnetic_order": "none"}, "notes_on_the_results": {"notes": ["The k-mesh may be coarse for the vibrations. It wasn't refined further, since a small error in their forces would change the static permittivity by under 4%.", "The least direct gap is only 0.74 eV in r²SCAN, whose gaps are usually too narrow, so the electronic permittivity and the figures that grow with it may be too large. In our tests r²SCAN's ε∞ was 7% above measurement in GaAs, but 29% in Cu₂O, whose band edge has d states.", "Of the 25.8 that the ions add to the mean permittivity, 11.0 comes from the vibration at 294 cm⁻¹ (kinetic energy 55% V and 44% Fe), 5.32 from that at 360 cm⁻¹ (81% Si and 16% Fe) and 2.97 from that at 359 cm⁻¹ (76% Si and 16% Fe). The lowest vibration that adds 0.1 or more is at 212 cm⁻¹ (61% Fe, 28% V and 11% Al), and adds 0.39. The polar vibrations' mean frequency, weighted by what each adds and taken over inverse squares, is 314 cm⁻¹.", "The lowest optical vibration's kinetic energy is 61% Fe, 28% V and 11% Al, and the highest one's 80% Al and 17% Fe.", "The structure's symmetry forbids piezoelectricity."]}, "run_times": {"this_property": ["r²SCAN DFPT Γ-point phonons, permittivity and Born charges with their ground state (8 atoms, 500 k-points, further k-points of its own for the field's response): 28 s on 16 vCPUs (AMD EPYC)."]}}